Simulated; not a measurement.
{"formula": "NiWO4", "space_group": "P2/c", "property": "the band gap as a Kohn–Sham gap plus an explicit derivative discontinuity", "method": {"name": "the GLLB-SC potential, starting from the crystal as relaxed in r²SCAN+U (U = 2.4 eV on Ni and 3 eV on W)", "program": "GPAW 26.7.0", "run_in": "GLLB-SC", "in_general": "Kuisma and colleagues' potential (2010) models exact exchange, and jumps when an electron is added. It runs self-consistently on the ground state's structure, in any antiferromagnetic order, without spin–orbit coupling. Against measured gaps (Tran and Blaha's list, 2017), at measured cells, ours err by 0.35 eV without bias for 29 common s–p semiconductors. They average 0.8 eV too high for 19 wide-gap insulators, and 0.9 too low for four copper(I) compounds. GPAW gives the levels and the discontinuity, and our own scripts find the band edges. Any check in JDFTx uses pseudopotentials from an atomic solver of our own, since it can't read GPAW's files.", "caveats": ["GLLB-SC is erratic for antiferromagnets. In our tests Fe₂O₃'s gap lay 2.8 eV over the measured one, and those of MnO, Cr₂O₃, CoO and NiO 0.3 to 1.3 under."]}, "notes": ["GLLB-SC is erratic for antiferromagnets. In our tests Fe₂O₃'s gap lay 2.8 eV over the measured one, and those of MnO, Cr₂O₃, CoO and NiO 0.3 to 1.3 under. Where a second program found a gap too, that differed from GPAW's by up to 0.9 eV."], "values": {"band_gap_in_GLLB-SC_in_eV": 3.04, "excess_of_the_least_direct_gap_over_the_band_gap_in_GLLB-SC_in_eV": 0.09}, "structure": {"cell": {"a": 4.611, "b": 5.674, "c": 4.918, "beta": 89.97}, "sites": [["Ni", "2e", 0, 0.1581, 0.25], ["W", "2f", 0.5, 0.6799, 0.25], ["O", "4g", 0.2421, 0.1227, 0.5967], ["O", "4g", 0.2809, 0.392, 0.068]], "relaxed_in": "r²SCAN+U (U = 2.4 eV on Ni and 3 eV on W)", "starting_structure": "a measured one from the Crystallography Open Database"}, "notes_on_the_results": {"notes": ["Band gap in GLLB-SC, by GPAW, on the structure and in the magnetic order that r²SCAN+U gave: 3.04 eV, indirect. The least direct gap is 3.13 eV. That is in the zone of the magnetic cell, which is twice as large as the crystal's primitive cell and folds its bands.", "The Kohn–Sham levels lie 2.31 eV apart, and the derivative discontinuity raises the empty ones by 0.73 eV.", "Band gap in r²SCAN+U itself, by our DFT code in the ground state: 3.14 eV, indirect.", "Moments within atomic spheres in GLLB-SC: Ni 1.73 μB (r²SCAN+U has 1.70)."]}, "run_times": {"this_calculation": ["GPAW, GLLB-SC ground state and band-edge search (24 atoms, 36 k-points, spin-polarised): 31 min on 16 vCPUs (AMD EPYC)."]}}